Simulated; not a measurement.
{"property": "formation energy and charge levels of a defect in a 2D semiconductor or insulator", "host": "monolayer h-BN (honeycomb)", "formula": "BN", "defect": "Sn on a site of B", "symbol": "Sn_B", "series": ["Atoms on a site of B, in monolayer h-BN, with what is put in changing", "Monolayers with Sn on the site of a cation, with the host changing"], "method": "Plane-wave PAW DFT in our DFT code, on a free-standing monolayer that repeats only in its plane, with no symmetry and no vibrations. r²SCAN+rVV10 made 62 rough relaxations in a cell of 50 sites at one k-point, from different sites, remade bonds, random moves and net spins, and from the lowest neutral shapes among 120 relaxations in the learned potential PET-MAD and in another. r²SCAN+rVV10 relaxed the lowest few at each charge in the main cell of 162 sites at Γ, and HSE06, which has no dispersion here, relaxed the lowest few of those, and each charge's shape at the next. r²SCAN+rVV10 also tried HSE06's lowest. rev-vdW-DF2 relaxed only r²SCAN+rVV10's lowest, or failing that HSE06's. Each of these three functionals has its own lattice, which is held. Forces were brought under 0.025 eV/Å. The charges from −2 to +2 were tried. The screened hybrid is a single point on HSE06's structure. It is r²SCAN with a share of exact exchange that follows the sheet's calculated screening, from 18% at short range to 100% at long range. Spin–orbit coupling is only in the values that name it, which are single points with any moment along the normal. Each listed charge's lowest state in the main cell was tested by our DFT code's search for lower electronic states. A charged cell is corrected to a lone defect by our own form of the dielectric-slab correction (after Komsa and others, Phys. Rev. X 4, 031044), with r²SCAN+rVV10's static polarisabilities and the far atoms' potentials.", "lab_check_and_known_error": "This kind missed its lab check for levels, sites and ionisation energies, and passed it for the type of doping. The levels were measured by tunnelling in Mo and W dichalcogenides on substrates, while these sheets are free, and are themselves uncertain by 0.1 to 0.35 eV. With spin–orbit shifts added, HSE06's one-electron levels missed 21 measured depths by 0.30 eV on average (14% of the gap, against a mark of 10%), mostly by being shallower, and ordered 87% of clearly different pairs rightly. Its charge transition levels missed 12 by 0.29 eV (15%), the screened hybrid's by 0.27 (14%), and both ordered only 55% rightly. HSE06 had the measured type of doping in 24 of 26 cases, and the site, shape or spin in 10 of 14, some of them measured on thicker crystals, and two hosts' ionisation energies missed by 3% on average. Before doubtful measurements were set aside those were 25 of 29, 10 of 15 and, for three hosts, 6%. No formation energy was checked against a measurement. In r²SCAN+rVV10, and mostly in Mo and W dichalcogenides, a cell about twice as large moved formation energies and levels by 0.02 eV on average (under 1% of the mean energy or gap), though a shallow carrier's can move by 0.2. In that functional VASP repeated 49 formation energies to 0.02 eV on average (0.7% of their mean size), and 99 levels to under 0.01 eV (0.3% of the gap). In 59 cases from across this kind, a search with three times the starts found an HSE06 state that was over 0.1 eV lower (4% of a typical gap) at 10 of 195 charges, by up to 0.85 eV, though at none in a Mo or W dichalcogenide.", "definitions": "A defect counts as named while its guests stay near their sites and no other atom leaves its own by most of a bond. Other defects of the same atoms, such as swaps, weren't searched in full. Charge transition levels are thermodynamic, between the lowest shapes and spins found at each charge, and include the weakly screened energy of charging a sheet in vacuum. Of the band gaps, only the screened hybrid's and G₀W₀'s have that energy too, so a level just beyond another method's edge (a negative depth) can be inside a free sheet's gap. The screened hybrid's depths can be a few tenths of an eV too large, as its gap is mostly wider than G₀W₀'s and lacks spin–orbit coupling. A substrate or a dielectric would narrow the gap, and make donors and acceptors shallower. A carrier spreads over the cell if its mean weight on the outer half of the atoms is over 60% of that on all. A charge that is only such a carrier isn't counted, and a method that doesn't hold a charge has no value for its levels. A defect that is positive at mid-gap acts as a donor, and one that is negative as an acceptor, while a neutral one may still be a deep trap. There two charges are given where a level lies within 0.1 eV, and a neutral defect's spread carrier counts as given up. The screening length is 2π times the in-plane polarisability. One-electron levels are Kohn–Sham eigenvalues above that method's valence band, aligned by the far atoms with no charge correction. They're among the ten bands on either side of the last filled one, less those that spread over the cell. Without spin or spin–orbit coupling each holds two electrons. HSE06's solid reservoirs have r²SCAN+rVV10's cells, which are scaled to its own minimum unless they hold layers, chains or molecules. In a limit that is rich in one of the host's elements, the monolayer sets the other's, and no further compound is considered. A method in which the monolayer is unstable against its elements has no such limits. Heights count from the bent sheet, and nearest atoms are in Å from the defect's middle, with z along the normal. Moments are Hirshfeld's. A small v is a vacancy.", "notes": ["The bottom of this sheet's conduction band is a weakly bound state near the vacuum level, so depths from it are less sure.", "Sn_B(+1) bends or strains the whole cell, so its energy depends on the cell's size.", "Sn_B(-1) bends or strains the whole cell, so its energy depends on the cell's size.", "At the charge +2, r²SCAN+rVV10 didn't hold a further hole at the defect.", "In r²SCAN+rVV10 the level to the charge -2 lies well inside the conduction band, and isn't listed."], "host_values": {"lattice_constants_Å": {"HSE06": [2.495], "r²SCAN+rVV10": [2.499], "rev-vdW-DF2": [2.509]}, "bonds_in_HSE06_Å": {"B–N": [1.44]}, "band_gap_eV": {"HSE06": 5.67, "screened hybrid": 7.72, "r²SCAN+rVV10": 5.21, "rev-vdW-DF2": 4.36, "r²SCAN+rVV10 with spin–orbit coupling": 5.21, "G₀W₀ from r²SCAN, on HSE06's structure": 7.34}, "valence_band_from_the_vacuum_eV": {"HSE06": -6.57, "screened hybrid": -7.85, "r²SCAN+rVV10": -6.04, "rev-vdW-DF2": -5.97, "r²SCAN+rVV10 with spin–orbit coupling": -6.04}, "static_screening_length_in_r²SCAN+rVV10_Å": 8.6, "formation_energy_eV_per_formula_unit": {"HSE06": -2.67, "r²SCAN+rVV10": -2.69, "rev-vdW-DF2": -2.55}}, "formation_energy_when_neutral_eV": {"caution": "Some of these results are doubtful; see the notes after them.", "from α-Sn and α-B": {"HSE06": 6.14, "r²SCAN+rVV10": 5.91, "rev-vdW-DF2": 5.78}, "on the two limits": "They are lower bounds, since a guest's own compounds with the host's elements may form first, which can raise them by several eV.", "B-rich, with Sn from α-Sn": {"HSE06": 6.14, "r²SCAN+rVV10": 5.91, "rev-vdW-DF2": 5.78}, "N-rich, with Sn from α-Sn": {"HSE06": 3.47, "r²SCAN+rVV10": 3.23, "rev-vdW-DF2": 3.23}, "notes_on_the_results": {"caution": ["The defect bends or strains the whole cell, so its energies depend on the cell's size, and a substrate would change them."]}}, "charge_with_the_Fermi_level_at_mid_gap": {"HSE06": "-1", "screened hybrid": "0 or -1", "r²SCAN+rVV10": "-1", "rev-vdW-DF2": "-1"}, "charges_stable_within_the_gap": {"HSE06": [0, -1], "screened hybrid": [1, 0, -1]}, "charge_transition_levels": [{"transition": "(+1/0)", "from_the_vacuum_eV": {"HSE06": -6.92, "screened hybrid": -7.12}, "above_the_valence_band_eV": {"HSE06": -0.35, "screened hybrid": 0.72}, "below_the_conduction_band_eV": {"HSE06": 6.02, "screened hybrid": 7.0}}, {"transition": "(0/-1)", "from_the_vacuum_eV": {"HSE06": -4.02, "screened hybrid": -4.05, "r²SCAN+rVV10": -4.03, "rev-vdW-DF2": -4.28, "r²SCAN+rVV10 with spin–orbit coupling": -4.03}, "above_the_valence_band_eV": {"HSE06": 2.55, "screened hybrid": 3.79, "r²SCAN+rVV10": 2.01, "rev-vdW-DF2": 1.69, "r²SCAN+rVV10 with spin–orbit coupling": 2.01}, "below_the_conduction_band_eV": {"HSE06": 3.12, "screened hybrid": 3.93, "r²SCAN+rVV10": 3.19, "rev-vdW-DF2": 2.67, "r²SCAN+rVV10 with spin–orbit coupling": 3.19}}], "agreement_of_the_methods": "HSE06, r²SCAN+rVV10 and rev-vdW-DF2 agree on the sign of the formation energy from the elements, and span 0.36 eV, or 6% of the largest. HSE06, screened hybrid, r²SCAN+rVV10 and rev-vdW-DF2 agree on its charge at mid-gap, though a level lies close to there. From the vacuum, the 2 functionals' (+1/0) levels span 0.20 eV, or 4% of HSE06's gap. From the vacuum, the 4 functionals' (0/-1) levels span 0.26 eV, or 5% of HSE06's gap.", "states": [{"charge": 1, "method": "HSE06", "net_spin_μB": 0, "structure": "One Sn lies 0.96 Å along the normal from a site of B, with 3 N at 1.91 Å. The sheet bends by 1.2 Å across the cell.", "Bader_charges_e": ["Sn +2.03"], "one_electron_levels_in_the_gap_eV": {"HSE06": ["0.96: empty, 56% on Sn, 37% on N, 8% on B", "5.40 (×2): empty, 53% on B, 34% on N, 14% on Sn", "5.43: empty, 75% on B, 25% on N", "5.54: empty, 50% on N, 46% on B"]}, "charge_correction_eV": 0.96, "nearest_atoms": ["Sn 0.00 0.00 2.03", "N 0.00 1.79 1.38", "N 1.55 -0.90 1.38", "N -1.55 -0.90 1.38", "B -1.30 2.29 0.95", "B 1.33 -2.27 0.95", "B 2.63 -0.02 0.95", "B 1.30 2.29 0.95", "B -2.63 -0.02 0.95", "B -1.33 -2.27 0.95"]}, {"charge": 0, "method": "HSE06", "net_spin_μB": 1, "structure": "One Sn lies 1.33 Å along the normal from a site of B, with 3 N at 2.00 Å. The sheet bends by 1.0 Å across the cell.", "largest_moments_μB": ["Sn 0.62", "N 0.09", "N 0.09", "N 0.09"], "Bader_charges_e": ["Sn +1.62"], "one_electron_levels_in_the_gap_eV": {"HSE06": ["0.17: up, filled, 54% on N, 38% on Sn, 9% on B", "2.01: down, empty, 60% on Sn, 32% on N, 8% on B"], "r²SCAN+rVV10 with spin–orbit coupling": ["0.06: filled", "1.22: empty", "4.98: empty", "5.06: empty", "5.20: empty"]}, "nearest_atoms": ["Sn 0.00 0.00 2.26", "N 0.00 1.70 1.21", "N 1.47 -0.85 1.21", "N -1.47 -0.85 1.21", "B -1.27 2.24 0.83", "B 1.31 -2.21 0.82", "B 2.57 -0.02 0.82", "B 1.27 2.24 0.83", "B -2.57 -0.02 0.82", "B -1.30 -2.21 0.82"]}, {"charge": -1, "method": "HSE06", "net_spin_μB": 0, "structure": "One Sn lies 1.57 Å along the normal from a site of B, with 3 N at 2.10 Å. The sheet bends by 1.0 Å across the cell.", "Bader_charges_e": ["Sn +1.17"], "one_electron_levels_in_the_gap_eV": {"HSE06": ["0.12 (×2): filled, 86% on N, 13% on B", "0.28: filled, 77% on N, 12% on Sn, 10% on B", "0.96 (×2): filled, 82% on N, 17% on B", "1.79: filled, 56% on Sn, 36% on N, 9% on B"], "r²SCAN+rVV10 with spin–orbit coupling": ["0.14 (×4): filled", "0.30 (×2): filled", "1.03 (×4): filled", "1.58 (×2): filled"]}, "charge_correction_eV": 0.94, "nearest_atoms": ["Sn 0.00 0.00 2.46", "N 1.43 -0.82 1.16", "N -1.43 -0.83 1.17", "N 0.00 1.65 1.17", "B -1.24 2.21 0.79", "B 1.29 -2.17 0.78", "B 2.53 -0.03 0.78", "B 1.24 2.21 0.79", "B -2.53 -0.03 0.79", "B -1.29 -2.17 0.78", "N 2.50 1.45 0.76", "N -2.50 1.45 0.76", "N 0.00 -2.89 0.76"]}], "run_times": ["r²SCAN+rVV10 single point in our DFT code (50 atoms): 9 s on 4 vCPUs (AMD EPYC).", "r²SCAN+rVV10 rough relaxations of the search, up to eight in turn, in our DFT code, 14 runs (50 atoms): 35 to 2,157 s each on 4 vCPUs (AMD EPYC, Intel Xeon).", "relaxations with a learned potential, and not DFT (50 atoms): 12 s on one shared H100.", "relaxations with the learned potential PET-MAD, and not DFT (50 atoms): 96 s on 16 vCPUs (AMD EPYC).", "r²SCAN+rVV10 single point in our DFT code, 4 runs (162 atoms): 23 to 77 s each on 16 vCPUs (AMD EPYC).", "r²SCAN+rVV10 relaxation in our DFT code, 6 runs (162 atoms): 53 to 1,639 s each on 16 vCPUs (AMD EPYC, Intel Xeon).", "HSE06 single point in our DFT code (162 atoms): 16 s on one H200.", "HSE06 relaxation in our DFT code, 3 runs (162 atoms): 135 to 272 s each on 16 vCPUs (AMD EPYC).", "HSE06 relaxation in our DFT code, 5 runs (162 atoms): 18 to 30 s each on one H200.", "HSE06 search for a lower electronic state in our DFT code, 2 runs (162 atoms): 29 to 36 s each on one H200.", "screened hybrid single point in our DFT code (162 atoms): 33 s on one H200.", "screened hybrid single point with a search for a lower electronic state in our DFT code, 2 runs (162 atoms): 41 to 82 s each on one H200.", "rev-vdW-DF2 single point in our DFT code (162 atoms): 27 s on 16 vCPUs (AMD EPYC).", "rev-vdW-DF2 relaxation with a search for a lower electronic state in our DFT code, 3 runs (162 atoms): 105 to 172 s each on 16 vCPUs (AMD EPYC).", "HSE06 search for a lower electronic state in our DFT code (162 atoms): 30 s on one H100.", "r²SCAN+rVV10 search for a lower electronic state in our DFT code, 2 runs (162 atoms): 90 to 97 s each on 16 vCPUs (AMD EPYC).", "r²SCAN+rVV10 spin–orbit single point in our DFT code (162 atoms): 14 s on one H200.", "r²SCAN+rVV10 spin–orbit single point with a search for a lower electronic state in our DFT code, 2 runs (162 atoms): 12 to 23 s each on one H200.", "screened hybrid single point with a search for a lower electronic state in our DFT code (162 atoms): 39 s on one H100."]}